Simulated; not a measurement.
{"material": "amorphous Hf₆₇Si₁₆Ti₉Zr₈ oxide", "family": "amorphous high-κ oxides", "design": {"base": "Hf", "second": "Zr", "second_percent": 8, "third": "Si", "third_percent": 16, "fourth": "Ti", "fourth_percent": 9, "nitrogen": 0}, "nominal_atomic_percent": {"Hf": 22.33, "O": 66.67, "Si": 5.33, "Ti": 3.0, "Zr": 2.67}, "method": "One cell of this glass, which learned potentials quenched from the melt and DFT then relaxed. One cell's values scatter about the glass's. Springs kept the hot anions from pairing. So fast a quench leaves more disorder than a real glass has, and the composition may really crystallise or unmix. VASP then calculated the cells in r²SCAN+rVV10 at one k-point, without spin. A cell counts as relaxed if no force is over 0.15 eV/Å. A learned potential proposes how the ions follow a strain or a field, and directions in which it slides are pinned. That can leave one cell's modulus a fifth too high. The moduli are Voigt's averages, an upper bound. Neighbours are counted within 1.32 times the cation's usual distance to its three nearest anions, and their means are over the cations. The mean bond length averages each kind of bond's median. The formation energy is from the elements' crystals and molecules, whose runs had their own cutoff and k-meshes, with no correction. The electrons' responses are plain r²SCAN's. The spectrum is of independent electrons on a finer mesh, with the empty bands raised by HSE06's shift. Tauc's line is fitted where α is 30,000 to 200,000 per cm, and no gap is given where it ends well below the cells' lowest transitions. The index is at 633 nm, from ε∞ in a finite field, with that spectrum's dispersion.", "check_against_measurements": {"summary": "Against measurements on dense films and bulk glasses of oxides and oxynitrides, this method's mean error, and its root-mean-square error in a change, were: density 1% low and 5% (45 cases); Young's modulus 18% low and 21% (29 cases); index 1% high and 3% (34 cases); dielectric constant κ 3% low and 37% (76 cases); Tauc gap 13% low and 23% (31 cases, and 1 with no value). Over amorphous materials of all sorts, they were 1% high and 2% for 50 bond lengths, and 1% high and 13% for 53 coordination numbers. No formation energy or thermal conductivity was compared.", "properties": {"density": {"bar": "met", "least_change_taken_as_resolved": "12%"}, "Young's modulus": {"bar": "missed, with an error in a change of 21% (23% among films), against a bar of 11% and 64% for predicting no change", "least_change_taken_as_resolved": "26%"}, "refractive index": {"bar": "missed, with an error in a change of 4.1% among films, against a bar of 3.5% and 19% for predicting no change", "least_change_taken_as_resolved": "7%"}, "dielectric constant κ": {"bar": "missed, with an error in a change of 37% (45% among films), against a bar of 15% and 90% for predicting no change", "least_change_taken_as_resolved": "57%"}, "Tauc gap": {"bar": "missed, with an error in a change of 23%, against a bar of 9% and 39% for predicting no change", "least_change_taken_as_resolved": "26%"}, "mean bond length": {"bar": "missed, with an error in a change of 2.7% among films, against a bar of 2% and 22% for predicting no change", "least_change_taken_as_resolved": "4%"}, "mean coordination number": {"bar": "missed, with an error in a change of 13% (15% among films), against a bar of 10% and 69% for predicting no change", "least_change_taken_as_resolved": "17%"}}}, "atoms_in_the_cell": {"Hf": 22, "O": 66, "Si": 5, "Ti": 3, "Zr": 3}, "density_g_per_cm3": 7.436, "youngs_modulus_gpa": 132.536, "mean_coordination": 5.939, "mean_bond_length_angstrom": 2.041, "formation_energy_ev_per_atom": -3.543, "bulk_modulus_gpa": 118.86, "shear_modulus_gpa": 50.426, "failures": [], "structure_from_the_learned_potential": {"cubic_cell_side_angstrom": 10.763, "positions_angstrom": {"Hf": [[7.195, 6.519, 2.77], [10.044, 8.475, 8.775], [10.134, 0.071, 2.789], [9.45, 1.67, 8.586], [3.102, 4.158, 5.993], [9.145, 8.166, 5.096], [1.757, 4.757, 0.674], [2.345, 2.765, 9.043], [4.38, 1.478, 0.614], [0.551, 0.023, 10.659], [9.903, 3.855, 2.526], [5.943, 2.549, 7.158], [8.291, 0.246, 6.107], [4.217, 8.404, 4.483], [1.037, 6.471, 3.968], [6.857, 3.651, 10.639], [1.699, 2.298, 3.612], [6.721, 7.07, 10.196], [5.005, 0.902, 4.618], [10.422, 3.274, 5.79], [6.622, 9.519, 2.374], [4.104, 6.941, 1.289]], "O": [[8.722, 3.838, 4.64], [3.253, 9.606, 8.249], [0.911, 6.367, 1.928], [9.283, 10.213, 4.545], [10.619, 6.8, 5.649], [8.065, 3.079, 1.812], [9.994, 3.565, 7.768], [7.899, 8.311, 3.411], [7.435, 9.114, 6.182], [1.254, 4.979, 6.625], [9.763, 9.035, 6.886], [7.837, 6.343, 4.957], [8.691, 2.973, 9.9], [9.703, 10.488, 9.326], [9.023, 5.925, 2.272], [7.9, 8.246, 8.919], [4.684, 2.864, 5.218], [3.458, 10.245, 4.35], [6.067, 6.728, 8.082], [3.025, 8.487, 2.307], [2.928, 2.997, 0.111], [10.405, 4.481, 0.615], [5.943, 3.288, 9.018], [4.785, 7.77, 10.325], [1.281, 4.416, 9.437], [10.323, 1.193, 1.15], [9.951, 7.088, 10.519], [6.547, 1.46, 0.466], [5.186, 3.331, 1.126], [2.54, 6.597, 10.761], [1.145, 3.377, 2.078], [6.067, 1.904, 3.086], [4.636, 5.469, 5.968], [9.851, 6.226, 8.013], [5.341, 7.614, 2.95], [7.792, 5.363, 9.966], [7.31, 8.12, 1.037], [2.5, 0.243, 0.713], [6.925, 4.124, 6.449], [1.361, 0.255, 3.158], [10.424, 9.348, 1.367], [5.793, 9.912, 8.513], [9.871, 1.411, 6.519], [1.035, 8.987, 9.834], [10.524, 7.972, 3.535], [6.82, 1.346, 5.482], [5.891, 9.868, 4.192], [1.576, 2.569, 5.637], [7.6, 1.317, 7.852], [3.508, 5.166, 1.918], [0.244, 4.615, 4.135], [6.382, 4.78, 3.748], [3.455, 6.434, 8.03], [2.728, 7.124, 4.709], [6.044, 5.856, 1.064], [3.589, 1.75, 2.839], [1.132, 7.511, 7.869], [4.082, 1.088, 9.369], [7.969, 0.309, 2.322], [2.883, 4.079, 3.999], [4.664, 0.73, 6.799], [10.348, 2.091, 3.743], [0.819, 1.496, 9.181], [3.685, 3.184, 7.62], [4.85, 10.456, 1.691], [4.949, 8.046, 6.362]], "Si": [[4.397, 10.71, 8.213], [7.209, 1.71, 1.953], [4.744, 6.566, 7.116], [7.449, 4.744, 5.073], [0.421, 6.302, 7.082]], "Ti": [[2.957, 10.277, 2.382], [10.188, 7.416, 1.509], [6.575, 8.566, 7.626]], "Zr": [[4.683, 3.739, 3.058], [2.691, 7.911, 9.184], [9.741, 4.787, 9.514]]}}, "structure_relaxed_by_dft": {"cubic_cell_side_angstrom": 10.735, "positions_angstrom": {"Hf": [[7.182, 6.497, 2.749], [10.02, 8.459, 8.758], [10.1, 0.103, 2.79], [9.411, 1.659, 8.578], [3.095, 4.185, 5.984], [9.128, 8.144, 5.069], [1.765, 4.726, 0.661], [2.343, 2.752, 9.002], [4.365, 1.476, 0.611], [0.55, 0.03, 10.638], [9.88, 3.841, 2.503], [5.909, 2.544, 7.151], [8.259, 0.242, 6.091], [4.204, 8.382, 4.456], [1.056, 6.416, 3.97], [6.834, 3.676, 10.631], [1.698, 2.308, 3.624], [6.712, 7.061, 10.149], [4.976, 0.902, 4.613], [10.39, 3.252, 5.785], [6.6, 9.499, 2.366], [4.104, 6.914, 1.281]], "O": [[8.703, 3.834, 4.629], [3.245, 9.559, 8.196], [0.921, 6.332, 1.933], [9.267, 10.188, 4.534], [10.595, 6.786, 5.627], [8.041, 3.081, 1.81], [9.97, 3.55, 7.759], [7.897, 8.289, 3.38], [7.408, 9.087, 6.137], [1.24, 4.971, 6.605], [9.716, 9.019, 6.869], [7.807, 6.337, 4.955], [8.658, 2.974, 9.883], [9.67, 10.456, 9.328], [9.01, 5.887, 2.273], [7.884, 8.23, 8.889], [4.639, 2.856, 5.196], [3.438, 10.222, 4.336], [6.049, 6.708, 8.066], [3.031, 8.45, 2.33], [2.923, 2.984, 0.101], [10.393, 4.476, 0.608], [5.925, 3.276, 9.012], [4.765, 7.754, 10.29], [1.291, 4.409, 9.396], [10.286, 1.221, 1.142], [9.918, 7.097, 10.506], [6.52, 1.445, 0.465], [5.174, 3.324, 1.13], [2.537, 6.563, 10.735], [1.154, 3.363, 2.074], [6.046, 1.904, 3.089], [4.674, 5.452, 5.92], [9.808, 6.218, 7.987], [5.335, 7.576, 2.937], [7.783, 5.364, 9.934], [7.271, 8.095, 1.037], [2.493, 0.251, 0.716], [6.901, 4.108, 6.442], [1.355, 0.267, 3.15], [10.433, 9.341, 1.381], [5.788, 9.894, 8.48], [9.84, 1.4, 6.518], [1.049, 8.967, 9.817], [10.513, 7.925, 3.517], [6.79, 1.348, 5.465], [5.864, 9.825, 4.186], [1.579, 2.575, 5.65], [7.568, 1.293, 7.839], [3.505, 5.146, 1.913], [0.25, 4.569, 4.124], [6.375, 4.761, 3.728], [3.43, 6.39, 7.969], [2.736, 7.08, 4.736], [6.032, 5.824, 1.033], [3.572, 1.763, 2.825], [1.116, 7.508, 7.851], [4.053, 1.082, 9.332], [7.95, 0.315, 2.332], [2.858, 4.107, 3.997], [4.641, 0.732, 6.772], [10.323, 2.078, 3.742], [0.812, 1.49, 9.158], [3.704, 3.193, 7.596], [4.826, 10.432, 1.702], [4.948, 8.027, 6.336]], "Si": [[4.379, 10.674, 8.181], [7.183, 1.711, 1.95], [4.739, 6.545, 7.078], [7.424, 4.733, 5.064], [0.411, 6.294, 7.065]], "Ti": [[2.931, 10.251, 2.382], [10.19, 7.408, 1.528], [6.565, 8.546, 7.588]], "Zr": [[4.664, 3.731, 3.058], [2.686, 7.879, 9.157], [9.717, 4.767, 9.483]]}}, "run_times": ["melt and quench on the learned potential PET-MAD-S 1.6 (with VASP's single points, to correct its pressure), 6 runs (99 to 102 atoms): 5,337 to 6,764 s each on 4 vCPUs (AMD EPYC).", "r²SCAN+rVV10 relaxation in VASP, 6 runs (99 to 102 atoms): 444 to 1,483 s each on 16 vCPUs (AMD EPYC, Intel Xeon).", "r²SCAN response to a field in VASP, 4 runs (99 to 102 atoms): 871 to 3,867 s each on 16 vCPUs (AMD EPYC, Intel Xeon).", "r²SCAN+rVV10 force constants in VASP, 4 runs (99 to 102 atoms): 694 to 1,059 s each on 16 vCPUs (AMD EPYC, Intel Xeon).", "r²SCAN+rVV10 elastic constants in VASP, 6 runs (99 to 102 atoms): 1,194 to 2,071 s each on 16 vCPUs (AMD EPYC, Intel Xeon).", "HSE06 levels in VASP, 4 runs (99 to 102 atoms): 153 to 322 s each on 16 vCPUs (AMD EPYC, Intel Xeon).", "r²SCAN optical spectrum in VASP, 4 runs (99 to 102 atoms): 590 to 945 s each on 16 vCPUs (AMD EPYC, Intel Xeon)."]}